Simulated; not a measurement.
{"formula": "Tl3Mn2CrF9", "space_group": "C2/m", "property": "effective masses", "method": {"name": "r²SCAN+U without spin–orbit coupling or phonons, as the bare bands' conductivity masses, averaged over each edge's carriers at 300 K", "program": "The DFT code and BoltzTraP2 26.3.1"}, "notes": ["A carrier's mass is the harmonic mean over directions.", "The distance to the next band is the least at one k-point, among the states within 0.1 eV of the edge.", "Spin–orbit coupling on its heavy atoms can change the masses markedly.", "The moments are held in their order, which a real crystal may have lost at 300 K. Another order, even of nearly the same energy, can halve or double a heavy mass.", "Values are capped at 50 mₑ. A heavier mass is only rough, and the interpolation's noise can make it far too light.", "These masses can depend strongly on the U, and with the same U two codes differed by a quarter in one of our tests. Real carriers in such a crystal may hop as small polarons, which are left out.", "The remaining notes are on the crystal's structure and ground state.", "In our tests on five chlorides and bromides, the gap in r²SCAN with a U was up to 1.5 eV too narrow. We have tested no fluoride, whose gap may be several eV too narrow.", "With spin–orbit coupling a gap in r²SCAN+U is usually too narrow, so it needn't be nearer the real one than the gap without.", "r²SCAN+U can choose the wrong magnetic order, or give one to a crystal that really has none.", "With a U, an order of the d orbitals can distort a crystal far more than it really does."], "caution": "Some of these results are doubtful; see the notes after them.", "values": {"electron_mass_mₑ": 0.49, "electron_masses_by_direction_mₑ": {"along b": 0.41, "at 22° from [101]": 0.42, "at 2° from [10−1]": 0.8}, "electron_density_of_states_mass_mₑ": 0.5, "effective_density_of_conduction_states_at_300_K_per_cm3": 9e+18, "distance_to_the_next_conduction_band_of_its_spin_eV": 0.44, "hole_mass_mₑ": 49, "hole_masses_by_direction_mₑ": {"at 3° from c": 25, "along b": "over 50", "at 3° from the normal to the bc plane": "over 50"}, "hole_density_of_states_mass_mₑ": 17, "effective_density_of_valence_states_at_300_K_per_cm3": 1.7e+21, "distance_to_the_next_valence_band_of_its_spin_eV": 1.0}, "structure": {"cell": {"a": 10.587, "b": 5.891, "c": 7.36, "beta": 92.92}, "sites": [["Tl", "2a", 0, 0, 0], ["Tl", "4i", 0.3277, 0, 0.6646], ["Mn", "4i", 0.3386, 0, 0.1656], ["Cr", "2c", 0, 0, 0.5], ["F", "2b", 0, 0.5, 0], ["F", "4e", 0.25, 0.25, 0], ["F", "4i", 0.1856, 0, 0.3321], ["F", "8j", 0.0734, 0.2413, 0.666]], "relaxed_in": "r²SCAN+U (U = 1.7 eV on Mn and 1 eV on Cr)", "starting_structure": "a calculated one from the Alexandria database"}, "ground_state": {"method": "r²SCAN+U", "program": "dft", "energy_above_hull_meV_per_atom": 20, "magnetic_order": "antiferromagnetic"}, "notes_on_the_results": {"notes": ["Holes: 25.0 mₑ at 3° from c, 67 along b and 150 at 3° from the normal to the bc plane, with a harmonic mean of 48.6. Their density-of-states mass, with all bands and valleys, is 16.5 mₑ. At the edge's own wavevector, the next band of its spin lies 1.08 eV lower. Among the states within 0.1 eV of the edge, that vertical distance falls to about 1.00 eV.", "The gap of these bands, 1.27 eV, is well under HSE06's, 2.53, but HSE06 can overstate the gaps of such compounds, so either may be the nearer.", "The magnetic cell is twice as large as the crystal's primitive cell. That folds the bands, so the next band can be the same one, brought from another wavevector.", "The remaining notes are on the crystal's structure and ground state.", "The crystal's relaxation began in space group P-3m1 with 15 atoms in the primitive cell, and didn't keep that symmetry.", "The ground state's band edges weren't searched for again with spin–orbit coupling, so its gap with that may be too wide."], "on_the_method": {"known_error": "We have no test on magnets or on bands as narrow as its holes', whose masses depend strongly on the functional and the U, and whose real carriers often hop as small polarons."}}, "run_times": {"this_property": ["r²SCAN+U single point with band energies, 7 runs (30 atoms, 90 k-points, spin-polarised): from 18 s (bands at 39 k-points) to 4.7 min (bands at 320 k-points) on 16 vCPUs, summing to 13 min.", "BoltzTraP2, band interpolation and Boltzmann transport (30 atoms, 6 bands, 405 irreducible k-points): 11 s on 4 vCPUs (AMD EPYC).", "Together these used 3.4 vCPU-hours."]}}